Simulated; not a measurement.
{"formula": "Ag2Au9In", "space_group": "P4/mmm", "property": "Bader charges", "method": {"name": "r²SCAN, with Bader's analysis of the density", "program": "our DFT code", "known_error": "In our tests on over 100 crystals, our DFT code's and VASP's mean charges of an element differed by 0.01 e in the median, and by about 0.3 e at most, in perchlorates, where our DFT code's match a calculation with all the electrons."}, "notes": ["Sites are numbered by element in the order of the structure's list, and are given only where an element's atoms differ by 0.05 e or more.", "A Bader charge is not an oxidation state: in a salt it's usually smaller, and in an alloy it also counts how the atoms share the space.", "Our own script averages the atoms' charges, and gives any maximum of the density on a bond between two like atoms of a non-metal or metalloid to those atoms.", "Electrons between the atoms, as in an electride, count as an atom's unless the density has a maximum there.", "The values leave out spin–orbit coupling."], "structure": {"cell": {"a": 4.154, "c": 12.345}, "sites": [["Ag", "2g", 0, 0, 0.3363], ["Au", "1c", 0.5, 0.5, 0], ["Au", "2e", 0, 0.5, 0.5], ["Au", "2h", 0.5, 0.5, 0.3362], ["Au", "4i", 0, 0.5, 0.1706], ["In", "1a", 0, 0, 0]], "relaxed_in": "r²SCAN", "starting_structure": "a calculated one from the Alexandria database"}, "values": {"mean_charges_e": {"Ag": 0.29, "Au": -0.17, "In": 0.94}, "charges_of_unlike_sites_e": {"Au1": -0.31, "Au2": -0.1, "Au3": -0.1, "Au4": -0.2}, "mean_basin_volumes_Å3": {"Ag": 15.2, "Au": 18.6, "In": 15.2}}, "ground_state": {"method": "r²SCAN", "program": "our DFT code", "energy_above_hull_meV_per_atom": 7, "magnetic_order": "none"}, "run_times": {"this_property": ["Our DFT code, r²SCAN single point with Bader charges (12 atoms, 432 k-points): 40 s on 4 vCPUs (Intel Xeon)."]}}